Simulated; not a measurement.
{"formula": "Ca2GaAl2", "space_group": "C2/m", "property": "Bader charges", "method": {"name": "r²SCAN, with Bader's analysis of the density", "program": "our DFT code", "known_error": "In our tests on over 100 crystals, our DFT code's and VASP's mean charges of an element differed by 0.01 e in the median, and by about 0.3 e at most, in perchlorates, where our DFT code's match a calculation with all the electrons."}, "notes": ["Sites are numbered by element in the order of the structure's list, and are given only where an element's atoms differ by 0.05 e or more.", "A Bader charge is not an oxidation state: in a salt it's usually smaller, and in an alloy it also counts how the atoms share the space.", "Our own script averages the atoms' charges, and gives any maximum of the density on a bond between two like atoms of a non-metal or metalloid to those atoms.", "Electrons between the atoms, as in an electride, count as an atom's unless the density has a maximum there."], "values": {"mean_charges_e": {"Ca": 1.32, "Ga": -1.79, "Al": -0.42}, "charges_of_unlike_sites_e": {"Al1": 0.19, "Al2": -1.04}, "mean_basin_volumes_Å3": {"Ca": 15.6, "Ga": 32.6, "Al": 28.4}}, "structure": {"cell": {"a": 10.948, "b": 4.458, "c": 11.125, "beta": 117.29}, "sites": [["Ca", "4i", 0.0071, 0, 0.3302], ["Ca", "4i", 0.1912, 0, 0.1104], ["Ga", "4i", 0.282, 0, 0.6583], ["Al", "4i", 0.3529, 0, 0.4483], ["Al", "4i", 0.4853, 0, 0.1134]], "relaxed_in": "r²SCAN", "starting_structure": "a calculated one from the Alexandria database"}, "ground_state": {"method": "r²SCAN", "program": "our DFT code", "energy_above_hull_meV_per_atom": 47, "magnetic_order": "none"}, "run_times": {"this_property": ["Our DFT code, r²SCAN single point with Bader charges (10 atoms, 450 k-points): 14 s on 16 vCPUs (AMD EPYC)."]}}